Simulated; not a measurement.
{"formula": "CuAgZn6", "space_group": "Pmm2", "property": "optical response and colour of a metal", "method": {"name": "r²SCAN", "program": "dft", "known_error": "In our tests on 21 metals, its reflectance near 633 nm missed the measured one by 4 percentage points in the median, but by 19 to 28 in copper, TiN and AuAl₂, and in an earlier test by 38 in VN."}, "notes": ["The spectrum is that of independent particles, without local fields or spin–orbit coupling. The free electrons' damping isn't calculated, but taken as 0.1 eV. The transitions between bands are smeared by 0.1 eV, and their lifetimes, which would smooth peaks and dips, are left out.", "A reflectance is a flat surface's at normal incidence, and the colour is that of its mirror reflection in daylight. They and ε are means over polarisations. The film is free-standing and has that mean ε, and the sunlight is AM1.5G. The sphere is far smaller than the wavelength, and a value for a range is a mean over photon energy. The dip is the lowest clear local minimum from 390 to 750 nm, and its place is only rough.", "The lowest plasmon is taken as the first energy at which ε₁ rises through zero with an ε₂ under 2, or under 5 if that zero is sharp. The strongest peak of energy loss can lie far higher. Over 8 eV ε₁ often grazes zero, so the plasmon can be many eV wide, and another zero could have counted. Its energy hasn't been tested against measurement."], "structure": {"cell": {"a": 4.293, "b": 5.521, "c": 4.72}, "sites": [["Cu", "1a", 0, 0, 0], ["Ag", "1d", 0.5, 0.5, 0.3289], ["Zn", "1b", 0, 0.5, 0.9753], ["Zn", "1c", 0.5, 0, 0.3142], ["Zn", "2g", 0, 0.2358, 0.496], ["Zn", "2h", 0.5, 0.2398, 0.8298]], "relaxed_in": "r²SCAN", "starting_structure": "a calculated one from the Open Quantum Materials Database"}, "values": {"unscreened_plasma_energy_of_free_electrons_eV": 8.31, "least_unscreened_plasma_energy_over_polarisations_eV": 7.81, "polarisation_of_plasmon_and_onset": "along a", "lowest_plasmon_eV": 11.78, "interband_onset_eV": null, "reflectance_percent": {"450 nm": 70, "550 nm": 62, "633 nm": 56, "650 nm": 54}, "permittivity_at_633_nm": {"ε1": 1.7, "ε2": 25}, "dip_in_reflectance": {"wavelength_nm": 700, "reflectance_percent": 47}, "interband_ε2": {"0.5 eV": 77, "0.75 eV": 23, "1 eV": 9.8, "1.25 eV": 6.5, "1.5 eV": 6.9, "2 eV": 25, "3 eV": 18, "5 eV": 3.2}, "colour_CIELAB": {"L*": 83, "a*": -2, "b*": -7, "C*": 7}, "sunlight_absorbed_by_an_opaque_piece_percent": 25, "daylight_through_a_10_nm_film_percent": 14, "width_of_hyperbolic_range_eV": 0.0, "absorption_of_a_small_sphere_in_water_um2_per_um3": {"400 to 700 nm": 9.3, "700 to 1350 nm": 5.0}, "mean_interband_ε2_from_800_to_2500_nm": 19}, "ground_state": {"method": "r²SCAN", "program": "dft", "energy_above_hull_meV_per_atom": 12, "magnetic_order": "none"}, "notes_on_the_results": {"notes": ["The free electrons' plasma energy is 8.31 eV (8.8 along a, 8.3 along b and 7.8 along c). The plasmon is given for light polarised along a, where the crystal conducts best. With the transitions between bands, the lowest plasmon lies at 11.78 eV, where that polarisation's ε₁ rises through zero and ε₂, with the free electrons' part, is 1.2.", "Up to 8 eV, the mean ε₂ of the transitions between bands has a local peak of 29 at 2.3 eV. For light polarised along a, the ε₂ of the transitions between bands is already over 1 at 0.3 eV, the lowest energy that is looked at, so no onset is given. A clear window, in which it stays under 1 just above the plasmon, is looked for only where the plasmon lies under 5 eV.", "At 633 nm, by axis, ε is −1.6 + 26i along a, 3.8 + 26i along b and 2.9 + 22i along c. Depending on the polarisation, it reflects 59% along a, 56% along b and 53% along c, a contrast of 6 points.", "Between 0.5 and 5 eV, a small sphere of it in water absorbs with its most prominent peak at 1.68 eV, where its cross-section for each volume is 19 μm² per μm³ and ε is −3.9 + 6.5i for the polarisation that absorbs most. By 5 eV that cross-section has risen further, to 122. The sphere's plasmon needs ε₁ near −3.5 and a small ε₂.", "From 1.73 eV to 2.19 eV, ε₁ is negative for one polarisation and positive for another. But to count as hyperbolic it has to be larger in size than ε₂ in both, and no such range is 0.05 eV wide. Within that stretch it comes nearest at 1.75 eV, where ε is −0.90 + 20i along a, 2.0 + 11i along b and −2.0 + 9.8i along c."]}, "run_times": {"this_property": ["r²SCAN single point with independent-particle optics (8 atoms, 500 k-points, 92 bands, k·p interpolation between the k-points): 2.0 min on 4 vCPUs (AMD EPYC)."]}}